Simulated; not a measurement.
{"formula": "Fr3AgF6", "space_group": "C2/m", "property": "electric field gradients and quadrupole couplings", "method": {"name": "r²SCAN", "program": "dft", "known_error": "In our tests on 74 crystals, none a known magnet or with a U, 83 quadrupole couplings lay typically 10% from the measured ones, but small ones can be far off, and in four salts with nearly degenerate d orbitals Fe's Mössbauer splittings were mostly 1.6 to 3 times too large."}, "notes": ["The gradients are for atoms at rest. Vzz is the tensor's principal value of largest size. A site's number counts its element's sites in the structure's order.", "We haven't compared a gradient at Fr1 and Fr2 with measurement, so the known error doesn't cover it.", "The gradients are those of the magnetic state, whose order, uneven filling of the orbitals or slight distortion can give a site a gradient or an asymmetry that the structure's symmetry forbids. Where it makes a site's atoms differ, the largest is given.", "The values leave out spin–orbit coupling.", "The remaining notes are on the crystal's structure and ground state.", "Nearly all the compounds of Fr from which the hull is built are copies of like elements' compounds, so a missing competing phase is likelier than usual.", "r²SCAN can choose the wrong magnetic order, or give one to a crystal that really has none."], "caution": "Some of these results are doubtful; see the notes after them.", "values": {"sites": {"Fr1": {"Vzz_1e21_V_per_m2": -11.2, "asymmetry": 0.35}, "Fr2": {"Vzz_1e21_V_per_m2": 5.46, "asymmetry": 0.11}, "Ag": {"Vzz_1e21_V_per_m2": -0.19, "asymmetry": 0.85, "Vzz_axis": "at 38° to its shortest bond (to F)"}, "F1": {"Vzz_1e21_V_per_m2": 12.9, "asymmetry": 0.05}, "F2": {"Vzz_1e21_V_per_m2": 12.7, "asymmetry": 0.03}}}, "structure": {"cell": {"a": 11.746, "b": 6.731, "c": 7.115, "beta": 123.66}, "sites": [["Fr", "2a", 0, 0, 0], ["Fr", "4i", 0.241, 0, 0.7347], ["Ag", "2d", 0, 0.5, 0.5], ["F", "4i", 0.2963, 0, 0.2248], ["F", "8j", 0.0446, 0.2812, 0.3426]], "relaxed_in": "r²SCAN", "starting_structure": "a guess, made by putting other elements into another crystal's structure, with its cell estimated from like compounds, by learned potentials and a fit to DFT's volumes"}, "ground_state": {"method": "r²SCAN", "program": "dft", "energy_above_hull_meV_per_atom": 0, "magnetic_order": "antiferromagnetic"}, "notes_on_the_results": {"notes": ["By Löwdin's projections, Ag's d orbitals hold 9.01 electrons, and dxy + dx²−y² − (dxz + dyz)/2 − dz² is 0.00, with z along the axis of Vzz. These counts move charge from anions to cations, so they compare only between sites with like neighbours, and to about 0.03 electron. A positive imbalance makes Vzz more positive, but uneven p orbitals, which aren't counted, often outweigh it.", "Where the asymmetry is near 1, Vzz's sign and axis say little.", "The remaining notes are on the crystal's structure and ground state.", "The crystal's relaxation began in space group P2_1/c with 20 atoms in the primitive cell, and ended within 0.03 Å of the higher symmetry of space group C2/m.", "Without a U, the gap in r²SCAN of a compound with moments on an open d shell can be several times too narrow."]}, "run_times": {"this_property": ["r²SCAN single point with electric field gradients (40 atoms, 48 k-points, spin-polarised): 82 s on 16 vCPUs (Intel Xeon).", "r²SCAN single point (40 atoms, 48 k-points, spin-polarised): 87 s on 16 vCPUs (Intel Xeon).", "Together these used 45 vCPU-minutes."]}}